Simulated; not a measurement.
{"formula": "AlNbO4", "space_group": "C2/m", "property": "surface energy and band edges", "of": {"face": "(1 1 1)", "termination": "O, with NbO at 0.69 Å and Al at 1.36 Å beneath it as cut"}, "method": {"name": "r²SCAN on a slab, with HSE06 for the band edges that are marked so", "program": "dft", "known_error": "In our tests on ten faces, ionisation energies were on average 0.4 eV off in HSE06 and 0.8 in r²SCAN, and up to 1.1 and 1.7 too low (MgO), and seven faces' affinities 0.3 and 0.4 eV off on average, and up to 0.9 and 1.2; the surface energy is untested."}, "notes": ["The cut isn't flat, but goes round some atoms.", "The slab is bare and stoichiometric. A learned potential (PET-OMat) chose its cut and starting positions, from which r²SCAN relaxed it, with its middle held. A reconstruction may have been missed.", "The remaining notes are on the crystal's structure and ground state.", "A crystal with this formula and space group has been made, but this one began from another, predicted structure, and needn't have the same arrangement of atoms.", "In a wide-gap oxide of Ti, V, Nb, Ta, Mo or W, the gap in r²SCAN is typically 0 to 15% below the measured edge of absorption, by our tests."], "caution": "Some of these results are doubtful; see the notes after them.", "structure": {"cell": {"a": 11.828, "b": 3.769, "c": 6.611, "beta": 105.91}, "sites": [["Al", "4i", 0.0994, 0, 0.1814], ["Nb", "4i", 0.1905, 0, 0.7521], ["O", "4i", 0.0624, 0, 0.8778], ["O", "4i", 0.1291, 0, 0.4748], ["O", "4i", 0.2659, 0, 0.1721], ["O", "4i", 0.3651, 0, 0.8056]], "relaxed_in": "r²SCAN", "starting_structure": "a calculated one from the Materials Project", "slab": {"atoms": 72, "thickness_A": 18.1, "surface_cell": {"a": 6.21, "b": 7.61, "gamma": 94.4}}}, "values": {"surface_energy_J_per_m2": 0.66, "ionisation_energy_eV": 7.67, "electron_affinity_eV": 4.11, "ionisation_energy_hse06_eV": 8.46, "electron_affinity_hse06_eV": 3.79, "gap_at_face_eV": 3.55, "tensile_surface_stress_averaged_over_directions_N_per_m": -0.7, "outer_atoms_move_out_from_slab_middle_A": {"O": -0.12}}, "ground_state": {"method": "r²SCAN", "program": "dft", "energy_above_hull_meV_per_atom": 51, "magnetic_order": "none"}, "notes_on_the_results": {"notes": ["Relaxing moves O atoms by up to 1.3 Å, so the values are of a face that has rearranged, and may no longer end as it was cut.", "The cut breaks 8.5 Al–O (1.93 Å) and 8.5 Nb–O (1.98 to 2.67 Å) bonds per nm², for the two new faces together.", "The remaining notes are on the crystal's structure and ground state.", "The crystal lies 51 meV per atom above another structure of this formula, one from the Materials Project in space group C2/m too but with its atoms arranged differently."]}, "run_times": {"this_property": ["The learned potential PET-OMat, first guess at the structure, which DFT may not use (12 atoms): 10 s on 4 vCPUs (AMD EPYC).", "The learned potential PET-OMat, screening and relaxations of candidate slabs, 3 runs (at most 128 atoms): from 66 s (1 face) to 7.3 min (15 faces) on 16 vCPUs (AMD EPYC), summing to 11 min.", "r²SCAN relaxation in a fixed cell, 6 runs (cell with vacuum): from 11 s (24 atoms, 15 k-points, 6 steps) to 37 s (108 atoms, 6 k-points, 8 steps) on 16 vCPUs (AMD EPYC), summing to 2.4 min.", "r²SCAN single point, 6 runs: from 8 s (24 atoms, 8 k-points, cell with vacuum) to 19 s (48 atoms, 4 k-points, cell with vacuum) on 4 vCPUs (AMD EPYC), summing to 84 s.", "r²SCAN single point, 6 runs (cell with vacuum): from 14 s (72 atoms, 4 k-points) to 32 s (108 atoms, 8 k-points) on 16 vCPUs (AMD EPYC), summing to 2.2 min.", "r²SCAN single point with band energies, 3 runs (cell with vacuum): from 21 s (36 atoms, 36 k-points, bands at 32 k-points) to 62 s (108 atoms, 8 k-points, bands at 17 k-points) on 16 vCPUs (AMD EPYC), summing to 2.1 min.", "r²SCAN single point with band energies, 2 runs (12 atoms, bands at 1 k-point): 7 s (36 k-points) and 7 s (64 k-points) on 4 vCPUs (AMD EPYC).", "HSE06 single point with band energies (12 atoms, 36 k-points, bands at 4 k-points): 9 s on 16 vCPUs (AMD EPYC).", "HSE06 single point, 3 runs (cell with vacuum): from 18 s (24 atoms, 8 k-points) to 1.7 min (72 atoms, 4 k-points) on 16 vCPUs (AMD EPYC), summing to 2.7 min.", "Together these used 5.5 vCPU-hours.", "These runs were for 3 cuts of its faces together."]}}